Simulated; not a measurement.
{"formula": "NdMn2Si2", "space_group": "I4/mmm", "property": "surface energy and work function", "of": {"face": "(1 0 1)", "termination": "half a plane of Nd, with Mn at 0.96 Å beneath it as cut"}, "method": {"name": "r²SCAN on a slab", "program": "our DFT code", "known_error": "In our r²SCAN tests on four faces of Fe and Ni, work functions were 0.25 to 1.0 eV too low, and Fe's mean surface energy matched measurement; other magnets' are untested."}, "notes": ["The slab was started in the crystal's magnetic order, and no other was tried at the face.", "The surface stress is rough: in our test on one face of a metal, it went from 0.8 to 1.9 N/m with the mesh and the thickness.", "The moments are sizes, for each element's outermost atoms, however deep those lie. Each is within a sphere whose radius is about 0.4 of its atom's shortest bond, so a change in that bond at the face changes the value by that alone.", "The cut leaves half of one plane on each side, and a face that ends in a whole plane can have very different values.", "The cut breaks 17.3 Nd–Mn (3.33 Å), 17.3 Nd–Si (3.16 Å), 8.6 Mn–Mn (2.92 Å) and 8.6 Mn–Si (2.48 Å) bonds per nm², for the two new faces together.", "The slab is bare and stoichiometric. A learned potential (PET-OMat) chose its cut and starting positions, from which r²SCAN relaxed it. A reconstruction may have been missed, and no other thickness was tried.", "The remaining notes are on the crystal's structure and ground state.", "Nd is calculated as trivalent, with its 4f electrons held in the core, so their moment and levels are left out. Its PAW file is pslibrary's, regenerated with an added f projector that was set by agreement with VASP.", "r²SCAN can give a metal moments that are too large, or that the real one lacks, and can choose the wrong order.", "r²SCAN's large moments on Mn made several metals' volumes over 5% too large in our tests."], "values": {"surface_energy_J_per_m2": 1.66, "work_function_eV": 3.07, "tensile_surface_stress_averaged_over_directions_N_per_m": 0.2, "outer_atoms_move_out_from_slab_middle_A": {"Nd": -0.24}, "moment_within_spheres_of_topmost_atoms_μB": {"Mn": 3.68}, "their_moment_within_spheres_in_the_crystal_μB": {"Mn": 3.42}}, "structure": {"cell": {"a": 4.123, "c": 10.457}, "sites": [["Nd", "2a", 0, 0, 0], ["Mn", "4d", 0, 0.5, 0.25], ["Si", "4e", 0, 0, 0.3826]], "relaxed_in": "r²SCAN", "starting_structure": "a measured one from the Crystallography Open Database", "slab": {"atoms": 30, "thickness_A": 11.5, "surface_cell": {"a": 4.12, "b": 11.24, "gamma": 90.0}}}, "ground_state": {"method": "r²SCAN", "program": "our DFT code", "energy_above_hull_meV_per_atom": 0, "magnetic_order_without_4f_moments": "antiferromagnetic"}, "notes_on_the_results": {"notes": ["Another cut of this face gives 1.66 J/m², as the mean of its two sides."]}, "run_times": {"this_property": ["The learned potential PET-OMat, first guess at the structure, which DFT may not use (5 atoms): 13 s on 4 vCPUs (AMD EPYC).", "The learned potential PET-OMat, screening and relaxations of candidate slabs, 3 runs (at most 96 atoms): from 31 s (1 face) to 2.3 min (13 faces) on 16 vCPUs, summing to 3.5 min.", "Our DFT code, r²SCAN relaxation in a fixed cell, 5 runs (spin-polarised, cell with vacuum): from 38 s (20 atoms, 49 k-points, 5 steps) to 2.3 min (30 atoms, 36 k-points, 5 steps) on 16 vCPUs (AMD EPYC), summing to 5.7 min.", "Our DFT code, r²SCAN single point, 10 runs (spin-polarised): from 44 s (5 atoms, 2,548 k-points) to 4.8 min (30 atoms, 70 k-points, cell with vacuum) on 16 vCPUs (AMD EPYC), summing to 15 min.", "Together these used 6.4 vCPU-hours.", "These runs were for 5 cuts of its faces together."]}}